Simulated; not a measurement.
{"series": "Core levels after adsorption of compounds of Zr on bare NiSi(010), in the setting Pnma, whose b is the shortest axis", "what_changes": "the ligands", "about": "These values are gathered from the members' own records, and the series may have further members that aren't given here. A pair of members is compared in the methods that have both. The methods disagree on it if two put it in opposite orders, each by more than any stated margin, and it's otherwise too close to tell if one is within that margin. Signs are counted likewise. A percentage is null where the mean size is within the margin. Agreement between methods doesn't show that they're right.", "quantities": [{"quantity": "Zr 3d5/2 binding energy from the Fermi level, in eV", "methods_and_checks": ["Plane-wave PAW DFT in VASP 6.6.1, as the difference of total energies with and without a core hole, corrected on a surface for the hole's periodic images. Each functional takes the same structure, which r²SCAN+rVV10 in our DFT code relaxed, mostly from a learned potential's proposal. Each element's binding energies are tied to one measured line, so the functionals' agreement on their size shows little, and it's their changes between members that test them. The runs have a frozen core, and on our test molecules r²SCAN's 2p shifts of Al, Si, P and S were on average 6 to 7% larger than all-electron PySCF's, by up to 0.6 eV, and some metals' were off by as large a share or more. A small shift whose initial- and final-state parts nearly cancel can be off by a larger one. A member with unlike atoms of an element gives the sort that its note names. Unless the quantity names an element, that atom can be of another element from one member to the next, as the one that binds comes first. Outside metals each face has its own zero, its vacuum level, so a change of binding energy between faces includes that of their potentials, and spectra wouldn't show it as it stands. Members can differ in their site and coverage, and their own records have the known errors."], "members": [{"member": "ZrCl4", "note": "3d5/2 of Zr in ZrCl4, bonded to 4 Cl, and to 2 Si and 3 Ni of the surface; its sort is unchecked against measurements", "r²SCAN": 180.76, "RPBE": 180.58, "PBEsol": 180.54}, {"member": "Zr(NMe2)4", "note": "3d5/2 of Zr in Zr(NMe2)4, bonded to 4 N, and to Ni and Si of the surface; its own record has a doubt; its sort is unchecked against measurements", "r²SCAN": 180.58, "RPBE": 180.39, "PBEsol": 180.29}, {"member": "ZrCp(NMe2)3", "note": "3d5/2 of Zr in ZrCp(NMe2)3, bonded to 3 N and 5 C, and to Si and Ni of the surface; its own record has a doubt; its sort is unchecked against measurements", "r²SCAN": 180.88, "RPBE": 180.72, "PBEsol": 180.64}, {"member": "Zr(NEtMe)4", "note": "3d5/2 of Zr in Zr(NEtMe)4, bonded to 4 N, and to Ni and Si of the surface; its own record has a doubt; its sort is unchecked against measurements", "r²SCAN": 180.7, "RPBE": 180.5, "PBEsol": 180.4}], "agreement": {"margin": 0.1, "all methods": {"on_each_member's_sign": {"agree": 4, "disagree": 0}, "on_each_pair's_order": {"agree": 4, "disagree": 0, "too_close_to_tell": 2}}, "RPBE against r²SCAN": {"on_each_member's_sign": {"agree": 4, "disagree": 0}, "on_each_pair's_order": {"agree": 5, "disagree": 0, "too_close_to_tell": 1}, "mean_difference": -0.182, "mean_absolute_difference_as_percent_of_the_mean_size": 0.1, "mean_absolute_difference_in_changes_between_members_as_percent_of_their_mean_size": 13.5}, "PBEsol against r²SCAN": {"on_each_member's_sign": {"agree": 4, "disagree": 0}, "on_each_pair's_order": {"agree": 4, "disagree": 0, "too_close_to_tell": 2}, "mean_difference": -0.263, "mean_absolute_difference_as_percent_of_the_mean_size": 0.1, "mean_absolute_difference_in_changes_between_members_as_percent_of_their_mean_size": 30.2}}}, {"quantity": "shift of the named atom's line from the free molecule's, in eV", "methods_and_checks": ["Plane-wave PAW DFT in VASP 6.6.1, as the difference of total energies with and without a core hole, corrected on a surface for the hole's periodic images. Each functional takes the same structure, which r²SCAN+rVV10 in our DFT code relaxed, mostly from a learned potential's proposal. Each element's binding energies are tied to one measured line, so the functionals' agreement on their size shows little, and it's their changes between members that test them. The runs have a frozen core, and on our test molecules r²SCAN's 2p shifts of Al, Si, P and S were on average 6 to 7% larger than all-electron PySCF's, by up to 0.6 eV, and some metals' were off by as large a share or more. A small shift whose initial- and final-state parts nearly cancel can be off by a larger one. A member with unlike atoms of an element gives the sort that its note names. Unless the quantity names an element, that atom can be of another element from one member to the next, as the one that binds comes first. Outside metals each face has its own zero, its vacuum level, so a change of binding energy between faces includes that of their potentials, and spectra wouldn't show it as it stands. Members can differ in their site and coverage, and their own records have the known errors."], "members": [{"member": "ZrCl4", "note": "3d5/2 of Zr in ZrCl4, bonded to 4 Cl, and to 2 Si and 3 Ni of the surface; counted from free ZrCl4's Zr bonded to 4 Cl; its sort is unchecked against measurements", "r²SCAN": -3.87, "RPBE": -3.87, "PBEsol": -3.69}, {"member": "Zr(NMe2)4", "note": "3d5/2 of Zr in Zr(NMe2)4, bonded to 4 N, and to Ni and Si of the surface; counted from free Zr(NMe2)4's Zr bonded to 4 N; its own record has a doubt; its sort is unchecked against measurements", "r²SCAN": 0.08, "RPBE": -0.1, "PBEsol": 0.09}, {"member": "ZrCp(NMe2)3", "note": "3d5/2 of Zr in ZrCp(NMe2)3, bonded to 3 N and 5 C, and to Si and Ni of the surface; counted from free ZrCp(NMe2)3's Zr bonded to 3 N and 5 C; its own record has a doubt; its sort is unchecked against measurements", "r²SCAN": 0.14, "RPBE": 0.0, "PBEsol": 0.18}, {"member": "Zr(NEtMe)4", "note": "3d5/2 of Zr in Zr(NEtMe)4, bonded to 4 N, and to Ni and Si of the surface; counted from free Zr(NEtMe)4's Zr bonded to 4 N; its own record has a doubt; its sort is unchecked against measurements", "r²SCAN": 0.27, "RPBE": 0.09, "PBEsol": 0.26}], "agreement": {"margin": 0.1, "all methods": {"on_each_member's_sign": {"agree": 1, "disagree": 0, "too_close_to_tell": 3}, "on_each_pair's_order": {"agree": 4, "disagree": 0, "too_close_to_tell": 2}}, "RPBE against r²SCAN": {"on_each_member's_sign": {"agree": 1, "disagree": 0, "too_close_to_tell": 3}, "on_each_pair's_order": {"agree": 4, "disagree": 0, "too_close_to_tell": 2}, "mean_difference": -0.125, "mean_absolute_difference_as_percent_of_the_mean_size": 11.5, "mean_absolute_difference_in_changes_between_members_as_percent_of_their_mean_size": 4.6}, "PBEsol against r²SCAN": {"on_each_member's_sign": {"agree": 3, "disagree": 0, "too_close_to_tell": 1}, "on_each_pair's_order": {"agree": 4, "disagree": 0, "too_close_to_tell": 2}, "mean_difference": 0.055, "mean_absolute_difference_as_percent_of_the_mean_size": 5.5, "mean_absolute_difference_in_changes_between_members_as_percent_of_their_mean_size": 4.8}}}, {"quantity": "shift from the substrate's own line, of a surface atom that the species has changed, in eV", "methods_and_checks": ["Plane-wave PAW DFT in VASP 6.6.1, as the difference of total energies with and without a core hole, corrected on a surface for the hole's periodic images. Each functional takes the same structure, which r²SCAN+rVV10 in our DFT code relaxed, mostly from a learned potential's proposal. Each element's binding energies are tied to one measured line, so the functionals' agreement on their size shows little, and it's their changes between members that test them. The runs have a frozen core, and on our test molecules r²SCAN's 2p shifts of Al, Si, P and S were on average 6 to 7% larger than all-electron PySCF's, by up to 0.6 eV, and some metals' were off by as large a share or more. A small shift whose initial- and final-state parts nearly cancel can be off by a larger one. A member with unlike atoms of an element gives the sort that its note names. Unless the quantity names an element, that atom can be of another element from one member to the next, as the one that binds comes first. Outside metals each face has its own zero, its vacuum level, so a change of binding energy between faces includes that of their potentials, and spectra wouldn't show it as it stands. Members can differ in their site and coverage, and their own records have the known errors."], "members": [{"member": "ZrCl4", "note": "2p3/2 of surface Ni bonded to 4 Si, and to Cl and Zr of the species; its sort is unchecked against measurements", "r²SCAN": -1.0, "RPBE": -0.95, "PBEsol": -0.92}, {"member": "Zr(NMe2)4", "note": "2p3/2 of surface Ni bonded to 4 Si, and to Zr of the species; its own record has a doubt; its sort is unchecked against measurements", "r²SCAN": -0.63, "RPBE": -0.6, "PBEsol": -0.6}, {"member": "ZrCp(NMe2)3", "note": "2p3/2 of surface Ni bonded to 4 Si, and to Zr of the species; its own record has a doubt; its sort is unchecked against measurements", "r²SCAN": -0.76, "RPBE": -0.73, "PBEsol": -0.73}, {"member": "Zr(NEtMe)4", "note": "2p3/2 of surface Ni bonded to 4 Si, and to Zr of the species; its own record has a doubt; its sort is unchecked against measurements", "r²SCAN": -0.65, "RPBE": -0.62, "PBEsol": -0.62}], "agreement": {"margin": 0.1, "all methods": {"on_each_member's_sign": {"agree": 4, "disagree": 0}, "on_each_pair's_order": {"agree": 5, "disagree": 0, "too_close_to_tell": 1}}, "RPBE against r²SCAN": {"on_each_member's_sign": {"agree": 4, "disagree": 0}, "on_each_pair's_order": {"agree": 5, "disagree": 0, "too_close_to_tell": 1}, "mean_difference": 0.035, "mean_absolute_difference_as_percent_of_the_mean_size": 4.6, "mean_absolute_difference_in_changes_between_members_as_percent_of_their_mean_size": 4.9}, "PBEsol against r²SCAN": {"on_each_member's_sign": {"agree": 4, "disagree": 0}, "on_each_pair's_order": {"agree": 5, "disagree": 0, "too_close_to_tell": 1}, "mean_difference": 0.0425, "mean_absolute_difference_as_percent_of_the_mean_size": 5.6, "mean_absolute_difference_in_changes_between_members_as_percent_of_their_mean_size": 12.3}}}, {"quantity": "N 1s binding energy from the Fermi level, in eV", "methods_and_checks": ["Plane-wave PAW DFT in VASP 6.6.1, as the difference of total energies with and without a core hole, corrected on a surface for the hole's periodic images. Each functional takes the same structure, which r²SCAN+rVV10 in our DFT code relaxed, mostly from a learned potential's proposal. Each element's binding energies are tied to one measured line, so the functionals' agreement on their size shows little, and it's their changes between members that test them. The runs have a frozen core, and on our test molecules r²SCAN's 2p shifts of Al, Si, P and S were on average 6 to 7% larger than all-electron PySCF's, by up to 0.6 eV, and some metals' were off by as large a share or more. A small shift whose initial- and final-state parts nearly cancel can be off by a larger one. A member with unlike atoms of an element gives the sort that its note names. Unless the quantity names an element, that atom can be of another element from one member to the next, as the one that binds comes first. Outside metals each face has its own zero, its vacuum level, so a change of binding energy between faces includes that of their potentials, and spectra wouldn't show it as it stands. Members can differ in their site and coverage, and their own records have the known errors."], "members": [{"member": "Zr(NMe2)4", "note": "1s of N in Zr(NMe2)4, bonded to 2 C and Zr, and to Si of the surface; its own record has a doubt; its sort is unchecked against measurements", "r²SCAN": 399.02, "RPBE": 399.01, "PBEsol": 399.15}, {"member": "ZrCp(NMe2)3", "note": "1s of N in ZrCp(NMe2)3, bonded to 2 C and Zr, and to Si of the surface; its own record has a doubt; its sort is unchecked against measurements", "r²SCAN": 398.94, "RPBE": 398.92, "PBEsol": 399.08}, {"member": "Zr(NEtMe)4", "note": "1s of N in Zr(NEtMe)4, bonded to 2 C and Zr, and to Si of the surface; its own record has a doubt; its sort is unchecked against measurements", "r²SCAN": 398.89, "RPBE": 398.89, "PBEsol": 399.03}], "agreement": {"margin": 0.1, "all methods": {"on_each_member's_sign": {"agree": 3, "disagree": 0}, "on_each_pair's_order": {"agree": 1, "disagree": 0, "too_close_to_tell": 2}}, "RPBE against r²SCAN": {"on_each_member's_sign": {"agree": 3, "disagree": 0}, "on_each_pair's_order": {"agree": 1, "disagree": 0, "too_close_to_tell": 2}, "mean_difference": -0.01, "mean_absolute_difference_as_percent_of_the_mean_size": 0.0, "mean_absolute_difference_in_changes_between_members_as_percent_of_their_mean_size": null}, "PBEsol against r²SCAN": {"on_each_member's_sign": {"agree": 3, "disagree": 0}, "on_each_pair's_order": {"agree": 1, "disagree": 0, "too_close_to_tell": 2}, "mean_difference": 0.137, "mean_absolute_difference_as_percent_of_the_mean_size": 0.0, "mean_absolute_difference_in_changes_between_members_as_percent_of_their_mean_size": null}}}, {"quantity": "C 1s binding energy from the Fermi level, in eV", "methods_and_checks": ["Plane-wave PAW DFT in VASP 6.6.1, as the difference of total energies with and without a core hole, corrected on a surface for the hole's periodic images. Each functional takes the same structure, which r²SCAN+rVV10 in our DFT code relaxed, mostly from a learned potential's proposal. Each element's binding energies are tied to one measured line, so the functionals' agreement on their size shows little, and it's their changes between members that test them. The runs have a frozen core, and on our test molecules r²SCAN's 2p shifts of Al, Si, P and S were on average 6 to 7% larger than all-electron PySCF's, by up to 0.6 eV, and some metals' were off by as large a share or more. A small shift whose initial- and final-state parts nearly cancel can be off by a larger one. A member with unlike atoms of an element gives the sort that its note names. Unless the quantity names an element, that atom can be of another element from one member to the next, as the one that binds comes first. Outside metals each face has its own zero, its vacuum level, so a change of binding energy between faces includes that of their potentials, and spectra wouldn't show it as it stands. Members can differ in their site and coverage, and their own records have the known errors."], "members": [{"member": "Zr(NMe2)4", "note": "1s of C in Zr(NMe2)4, bonded to 3 H and N; its own record has a doubt; its sort is unchecked against measurements", "r²SCAN": 285.94, "RPBE": 285.94, "PBEsol": 285.92}, {"member": "ZrCp(NMe2)3", "note": "1s of C in ZrCp(NMe2)3, bonded to 3 H and N; its own record has a doubt; its sort is unchecked against measurements", "r²SCAN": 286.09, "RPBE": 286.09, "PBEsol": 286.06}, {"member": "Zr(NEtMe)4", "note": "1s of C in Zr(NEtMe)4, bonded to 3 H and N; its own record has a doubt; its sort is unchecked against measurements", "r²SCAN": 285.31, "RPBE": 285.28, "PBEsol": 285.26}], "agreement": {"margin": 0.1, "all methods": {"on_each_member's_sign": {"agree": 3, "disagree": 0}, "on_each_pair's_order": {"agree": 3, "disagree": 0}}, "RPBE against r²SCAN": {"on_each_member's_sign": {"agree": 3, "disagree": 0}, "on_each_pair's_order": {"agree": 3, "disagree": 0}, "mean_difference": -0.01, "mean_absolute_difference_as_percent_of_the_mean_size": 0.0, "mean_absolute_difference_in_changes_between_members_as_percent_of_their_mean_size": 3.8}, "PBEsol against r²SCAN": {"on_each_member's_sign": {"agree": 3, "disagree": 0}, "on_each_pair's_order": {"agree": 3, "disagree": 0}, "mean_difference": -0.0333, "mean_absolute_difference_as_percent_of_the_mean_size": 0.0, "mean_absolute_difference_in_changes_between_members_as_percent_of_their_mean_size": 3.8}}}]}